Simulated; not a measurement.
{"formula": "Rb4KF6", "space_group": "R-3c", "property": "orbital make-up of the electronic states", "method": {"name": "r²SCAN, with Löwdin's projections of the states", "program": "our DFT code", "known_error": "In our tests on 61 crystals, our DFT code and VASP agreed within 0.05 eV on a centre and 1 point on a share nine times in ten, but another choice of orbitals often changes a share by 10 to 60% of itself, and typically moves a centre by 0.1 eV, or by 0.3 for an early metal's d and 0.7 for a metal's p."}, "notes": ["Our DFT code projects the states on free atoms' orbitals, made orthogonal by Löwdin's method, and our own script averages over energy, so counts and shares are approximate.", "A shell's centre is the mean energy of the middle 80% of its filled states, over all its element's atoms, and its marks are the means around their 10% and 90% points. Its count includes its share of the bonds, so a formally empty shell has one too.", "What a shell has below the lowest energy that is counted, as in the 2s bands of N, O and F, is left out, so its count can be short.", "Energies are from the Fermi level, and states are counted down to −12 eV, or −17 for Rb 4p and K 3p. A shell may have gaps between its marks, so its centre is a mean and needn't be a level. Weight in a distant band can pull a mark far out, and the centre too.", "Densities of states are of both spins, and are converged to about 5%, except beside narrow peaks and in dips. Those at the Fermi level are averaged over about 0.1 eV, so beside a steep edge they take in its tail.", "The empty d shells of Rb and K aren't projected on, though those of Ca, Sr and Ba are. So the other atoms' figures take in part of that weight, and can read up to about a fifth higher than they would beside one of those three.", "The rest of the states lies in shells that aren't named, such as most elements' outer s, or in no orbital, as between the atoms. Most metals' empty p shells aren't projected on, so their neighbours' counts and shares take in part of that weight.", "These states are calculated without spin–orbit coupling, which would split Rb 4p.", "The remaining notes are on the crystal's structure and ground state.", "r²SCAN can give a metal moments that are too large, or that the real one lacks, and can choose the wrong order."], "caution": "The crystal's structure or ground state is in some doubt; see the notes after the results.", "values": {"filled_shells": {"Rb 4p": {"electrons_per_atom": 6.0, "centre_eV": -7.27, "lower_mark_eV": -7.6, "upper_mark_eV": -7.1}, "K 3p": {"electrons_per_atom": 6.0, "centre_eV": -9.73, "lower_mark_eV": -9.8, "upper_mark_eV": -9.6}, "F 2p": {"electrons_per_atom": 5.7, "centre_eV": -0.67, "lower_mark_eV": -1.1, "upper_mark_eV": -0.3}}, "states_at_the_fermi_level_per_eV_per_atom": 1.07, "mean_states_per_eV_per_atom_in_ranges_from_the_fermi_level": {"−1.5 to 0 eV": 2.12, "−0.3 to 0 eV": 0.62, "0 to 0.3 eV": 0.3, "0 to 1.5 eV": 0.061}, "shares_at_the_fermi_level_percent": {"F 2p": 98, "the rest": 2}, "states_at_the_fermi_level_per_eV_per_atom_of_its_element": {"F 2p": 1.92}}, "structure": {"cell": {"a": 10.797, "c": 13.74}, "sites": [["Rb", "6a", 0, 0, 0.25], ["Rb", "18e", 0.3736, 0, 0.25], ["K", "6b", 0, 0, 0], ["F", "36f", 0.0195, 0.1971, 0.3894]], "relaxed_in": "r²SCAN", "starting_structure": "a calculated one from the Alexandria database"}, "ground_state": {"method": "r²SCAN", "program": "our DFT code", "energy_above_hull_meV_per_atom": 66, "magnetic_order": "ferromagnetic", "kind_of_order_is_decided_in_this_method": false}, "notes_on_the_results": {"notes": ["Within 1.5 eV of the Fermi level the density of states, per eV and atom and averaged over about 0.1 eV, is highest (5.14) at −0.60 eV. It stays above half of that from −0.93 to −0.38 eV. Within 1.5 eV of the Fermi level it is lowest (0.000) at the upper end of that range.", "The remaining notes are on the crystal's structure and ground state.", "The magnetic order is undecided, since the lowest states are too close to rank with confidence.", "The ground state's Fermi level lies less than 0.1 eV below a gap of about 6.7 eV, with 2 holes between them for every 22 atoms. The crystal's carriers and moments are those of holes in its anions' p bands. A functional without exact exchange spreads such holes too far, and so can a hybrid on the same symmetric structure. A real crystal would probably trap them, on single anions or in bonds between two, and not be a magnetic metal."]}, "run_times": {"this_property": ["Our DFT code, r²SCAN single point with density of states (22 atoms, 5×5×5 k-mesh, 9×9×9 k-mesh for the density of states, spin-polarised): 78 s on 16 vCPUs (Intel Xeon)."]}}